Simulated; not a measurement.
{"formula": "Eu2Pt2O7", "space_group": "Fd-3m", "property": "plasma frequency and Fermi velocity", "method": {"name": "r²SCAN", "program": "The DFT code and BoltzTraP2 26.3.1", "known_error": "In our tests on 28 metals, its plasma frequencies missed the measured ones by 13% in the median and were mostly too high, most of all in the magnets Fe and FeSn, at 1.7 and 2.6 times the measured."}, "notes": ["BoltzTraP2 interpolated the bands from 84 irreducible k-points. The sums over the Fermi surface are at 300 K, without spin–orbit coupling. The plasma frequency is Drude's, unscreened. All electrons are taken to have one mean free path λ, which isn't calculated. Correlations that make electrons heavier are left out.", "r²SCAN puts europium's filled 4f states too high, so the real crystal may be a semiconductor, with no Fermi surface.", "These are the figures of the magnetic order that is given, and can change much with that order.", "The remaining notes are on the crystal's structure and ground state.", "r²SCAN can make the volume of a compound of divalent Eu 5% too small. It also binds trivalent Eu too weakly, by about 0.6 eV for each Eu atom beyond its usual error, in our test against measurement.", "r²SCAN can choose the wrong magnetic order in a metal."], "caution": "The crystal's structure or ground state is in some doubt; see the notes after the results.", "values": {"plasma_frequency_eV": 0.7, "rms_fermi_velocity_1e5_m_per_s": 0.76, "resistivity_times_mean_free_path_1e-16_ohm_m2": 101, "spin_polarisation_of_current_percent": 98}, "structure": {"origin_choice": 2, "cell": {"a": 10.303}, "sites": [["Eu", "16c", 0, 0, 0], ["Pt", "16d", 0.5, 0.5, 0.5], ["O", "8a", 0.125, 0.125, 0.125], ["O", "48f", 0.4138, 0.125, 0.125]], "relaxed_in": "r²SCAN", "starting_structure": "a calculated one from the Materials Project"}, "ground_state": {"method": "r²SCAN", "program": "dft", "energy_above_hull_meV_per_atom": 0, "magnetic_order": "ferromagnetic"}, "notes_on_the_results": {"notes": ["The mean plasma frequency is 0.69 eV for the majority spin and 0.08 eV for the minority spin, which add in squares. In these sums the two spins have 0.40 and 0.00 states per eV and atom. With one relaxation time, the current's spin polarisation is 98%, in favour of the majority spin.", "The remaining notes are on the crystal's structure and ground state.", "Its Eu has a moment of about 6 μB, which marks it as trivalent, or nearly so. The real trivalent ion has no moment in its ground state, since its orbital moment, which is left out here, cancels its spin. r²SCAN also puts its one empty majority-spin 4f level at or just above the Fermi level, which closes any real gap or makes it far too narrow.", "r²SCAN puts europium's filled 4f states too high, which often closes a gap, and then makes its magnetic order unreliable. In that functional the crystal's electrons nearly fill whole bands, so the real one may well be a semiconductor."]}, "run_times": {"this_property": ["r²SCAN single point with band energies, 7 runs (22 atoms, 432 k-points, spin-polarised): from 21 s (bands at 20 k-points) to 60 s (bands at 160 k-points) on 16 vCPUs (AMD EPYC), summing to 4.2 min.", "BoltzTraP2, band interpolation and Boltzmann transport, 3 runs (22 atoms): from 6 s (12 bands, 20 irreducible k-points) to 8 s (13 bands, 84 irreducible k-points) on 4 vCPUs (AMD EPYC), summing to 20 s.", "Together these used 68 vCPU-minutes."]}}